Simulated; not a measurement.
{"formula": "Ni2Pt8Ge", "space_group": "C2/m", "property": "band gap", "method": {"name": "HSE06, without phonons or spin–orbit coupling", "program": "dft", "known_error": "In our tests HSE06 closed several narrow gaps, of up to 0.3 eV, and an optical one of 0.75 eV. A zero can also be false where the real crystal has a lower symmetry."}, "notes": ["The remaining notes are on the crystal's structure and ground state.", "r²SCAN can give a metal moments that are too large, or that the real one lacks, and can choose the wrong order."], "structure": {"cell": {"a": 13.884, "b": 3.949, "c": 6.032, "beta": 103.44}, "sites": [["Ni", "4i", 0.2779, 0, 0.3551], ["Pt", "4i", 0.0959, 0, 0.4625], ["Pt", "4i", 0.1772, 0, 0.9283], ["Pt", "4i", 0.3456, 0, 0.78], ["Pt", "4i", 0.4595, 0, 0.2545], ["Ge", "2a", 0, 0, 0]], "relaxed_in": "r²SCAN", "starting_structure": "a calculated one from the Alexandria database"}, "values": {"band_gap_eV": 0.0}, "ground_state": {"method": "r²SCAN", "program": "dft", "energy_above_hull_meV_per_atom": 83, "band_gap_eV": 0.0, "band_gap_with_spin_orbit_eV": 0.0, "magnetic_order": "ferromagnetic"}, "notes_on_the_results": {"notes": ["Neither spin has a gap at the Fermi level in HSE06."]}, "run_times": {"this_property": ["HSE06 single point with band energies (11 atoms, 135 k-points, bands at 14 k-points, spin-polarised): 2.1 min on 16 vCPUs (AMD EPYC).", "HSE06 single point (11 atoms, 135 k-points, spin-polarised): 1.9 min on 16 vCPUs (Intel Xeon).", "Together these used 65 vCPU-minutes."]}}